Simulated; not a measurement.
{"material": "ZrOs on c-BN(110)", "family": "contacts to nitride semiconductors", "design": {"semiconductor": "c-BN", "face": "(110)", "contact": "ZrOs"}, "name": "ZrOs on c-BN(110)", "semiconductor": "c-BN", "semiconductor_face": "(110)", "contact": "ZrOs", "contact_structure": "relaxed from COD 1523503", "contact_space_group": "Pm-3m", "spin": "none, so any magnetic order is left out", "terminating_element": null, "segregated_element": null, "method": "Periodic cells of alternating semiconductor and contact, each with two interfaces and its own orientation of the contact, which takes the strain. The learned potential PET-MAD chose each cell's endings and arrangement. Our DFT code then relaxed all but the semiconductor's middle in r²SCAN (PAW, 480 eV). A barrier joins r²SCAN's Fermi level to the bulk's HSE06 band edges through the electrostatic potential in that middle, with spin–orbit coupling in the valence edge. It and the interface energy are means of the cell's two interfaces. The interface energy is against the bulk semiconductor and the strained contact, whose strain energy is the learned potential's, at the chemical potentials given, which are in the middle of any range that is left free, and against the pure element for any added atoms. That with no reservoir has each cell at the potentials that favour it least, of those that the two crystals allow. A relaxation has settled once its forces are under 0.12 eV/Å and the next step promises under 0.03 eV, or once they are under 0.35 eV/Å and two steps have gained under 0.03 eV.", "check_against_measurements": {"summary": "This method failed its comparison with measurements on such contacts. Against published electron barriers of 13 contacts on GaN and AlN, it was 1.16 eV off (root mean square), though studies of n-type and p-type layers differ by more than that among themselves. Within one study, the difference between two contacts was 1.00 eV off, which is worse than the 0.42 eV of predicting none. AlGaN₂, BN, most compounds and interface energies are unchecked. That comparison came before the search was made to favour stoichiometric faces, and a rerun of most of its cases was still worse than predicting none. The calculated gaps of GaN and AlN are 3.15 and 5.61 eV, against a measured 3.43 (Liu et al., MRS Proceedings) and 6.02 (Physical Review B 82, 075208, 2010). So these values are this method's, and aren't known to be a real contact's.", "properties": {}}, "notes": ["with one cell, the barrier is that of the arrangement found, and another search could give a different one", "every interface is clean and at 0 K; the search lets the outer 3 to 4 Å of each crystal mix, which for a reactive metal can take up most or all of the contact, as that may be only 11 Å thick", "the search is short and can miss the lowest arrangement, and the barriers have no image lowering or band bending", "the k-mesh is shifted to leave out the zone's centre, so states at a band's very edge aren't sampled; a negative barrier means that the Fermi level lies in the band, and its size is rough", "VASP supplied the band edges' small steps from the k-mesh to the true extrema, and the spin–orbit shift", "in choosing the cells, any more or less N than a stoichiometric face has was priced at whichever end of the semiconductor's range of chemical potentials favours it least"], "electron_barrier_eV": 2.65, "hole_barrier_eV": 3.14, "hse06_band_gap_eV": 5.78, "interface_energy_J_per_m2": 3.3, "interface_energy_with_no_reservoir_J_per_m2": 3.75, "values_are": "means over the cells", "cells_without_a_result": 0, "barrier_standard_error_eV": 0.27, "barrier_standard_error_is": "from the 0.27 eV by which such a contact's cells usually scatter", "chemical_potentials_against_the_elements_eV": {"B": -1.32, "N": -1.32, "Zr": -0.63, "Os": -0.63}, "cells": [{"contact_face": "(100)", "contact_strains_percent": [4.8, -1.2], "area_angstrom2": 55.4, "formula": "B96N96Os20Zr25", "electron_barrier_eV": 2.65, "hole_barrier_eV": 3.14, "interface_energy_J_per_m2": 3.3, "k_mesh": [4, 4, 1], "largest_force_eV_per_angstrom": 0.177, "relaxation_settled": true, "thickest_mixed_layer_angstrom": 0.0, "contact_atoms": 45, "contact_atoms_over_3.6_angstrom_from_the_semiconductors": 35, "structure_from_the_learned_potential": {"lattice_angstrom": [[0.0, 7.227, 0.0], [-7.665, 0.0, 0.0], [1.794, -0.33, 36.339]], "species": ["Zr", "Zr", "Zr", "Zr", "Zr", "Os", "Os", "Os", "Os", "Os", "Zr", "Zr", "Zr", "Zr", "Zr", "N", "N", "N", "N", "B", "N", "N", "B", "B", "B", "B", "B", "N", "N", "N", "B", "N", "B", "B", "B", "N", "B", "B", "N", "N", "N", "N", "N", "N", "N", "B", "B", "B", "B", "B", "B", "B", "B", "N", "B", "B", "N", "N", "B", "B", "N", "N", "N", "N", "B", "B", "N", "B", "N", "N", "N", "B", "N", "B", "B", "N", "N", "N", "N", "N", "N", "B", "B", "B", "B", "B", "B", "N", "N", "N", "N", "N", "N", "B", "B", "B", "B", "B", "B", "N", "N", "N", "N", "N", "N", "B", "B", "B", "B", "B", "B", "N", "N", "N", "N", "N", "N", "B", "B", "B", "B", "B", "B", "N", "N", "N", "N", "N", "N", "B", "B", "B", "B", "B", "B", "N", "N", "N", "N", "N", "N", "B", "B", "B", "B", "B", "B", "B", "N", "B", "N", "N", "B", "B", "B", "N", "B", "N", "N", "N", "B", "N", "N", "B", "B", "N", "B", "N", "N", "B", "B", "B", "B", "B", "B", "B", "N", "N", "B", "N", "N", "N", "N", "B", "N", "N", "B", "B", "B", "B", "N", "B", "N", "N", "N", "B", "B", "B", "B", "B", "N", "N", "B", "N", "N", "N", "N", "Zr", "Zr", "Zr", "Zr", "Zr", "Os", "Os", "Os", "Os", "Os", "Zr", "Zr", "Zr", "Zr", "Zr", "Os", "Os", "Os", "Os", "Os", "Zr", "Zr", "Zr", "Zr", "Zr", "Os", "Os", "Os", "Os", "Os"], "cartesian_positions_angstrom": [[-3.815, 1.71, -14.95], [-2.263, 6.052, -14.94], [-5.351, 4.595, -14.93], [-0.728, 3.139, -14.896], [-6.882, 0.262, -14.89], [-3.061, 3.872, -13.332], [-4.577, 6.764, -13.306], [-7.609, 5.334, -13.272], [-6.133, 2.411, -13.255], [-1.5, 1.005, -13.218], [-3.861, 1.766, -11.785], [-2.344, 6.01, -11.68], [-0.807, 3.301, -11.613], [-5.192, 4.585, -11.596], [-6.84, 0.066, -11.575], [-5.062, 2.649, -9.611], [-2.526, 2.578, -9.601], [-5.157, 6.283, -9.59], [-0.002, 2.599, -9.584], [-3.844, 5.501, -9.572], [-0.021, 6.318, -9.558], [-2.568, 6.312, -9.544], [-1.287, 5.468, -9.516], [-6.419, 5.536, -9.438], [-6.354, 1.916, -9.423], [-1.272, 1.899, -9.31], [-3.809, 1.915, -9.316], [-3.828, 4.484, -8.339], [-6.394, 4.462, -8.327], [-1.282, 4.474, -8.318], [-5.122, 7.202, -8.307], [-6.378, 0.882, -8.314], [-2.557, 3.619, -8.303], [-5.091, 3.61, -8.296], [-2.552, 7.192, -8.293], [-3.837, 0.851, -8.291], [0.002, -0.018, -8.292], [-0.009, 3.607, -8.267], [-1.276, 0.855, -8.283], [-5.108, 6.294, -7.036], [-2.557, 2.7, -7.025], [-5.11, 2.695, -7.027], [-2.556, 6.294, -7.022], [-7.665, 6.302, -7.024], [0.002, 2.692, -7.011], [-3.828, 5.396, -7.015], [-1.277, 5.403, -7.004], [-6.383, 1.8, -6.989], [-6.389, 5.407, -6.996], [-3.834, 1.796, -6.975], [-1.279, 1.799, -6.974], [-5.103, -0.014, -5.738], [-2.553, -0.019, -5.732], [-3.836, 4.505, -5.748], [-7.663, 3.611, -5.725], [-2.559, 3.61, -5.727], [-6.385, 0.885, -5.751], [-6.389, 4.507, -5.742], [0.003, -0.011, -5.736], [-5.111, 3.609, -5.735], [-1.278, 4.508, -5.743], [-3.827, 0.891, -5.737], [-1.276, 0.895, -5.732], [-7.667, 2.706, -4.471], [-3.828, 5.413, -4.461], [-6.382, 5.42, -4.458], [-5.113, 2.708, -4.469], [-3.831, 1.809, -4.456], [0.004, 6.32, -4.471], [-2.559, 2.713, -4.465], [-5.103, 6.315, -4.47], [-6.388, 1.802, -4.464], [-2.553, 6.313, -4.466], [-1.272, 5.418, -4.454], [-1.284, 1.811, -4.448], [-1.278, 4.517, -3.194], [-1.278, 0.903, -3.194], [-6.387, 4.517, -3.194], [-6.387, 0.903, -3.194], [-3.832, 4.517, -3.194], [-3.832, 0.903, -3.194], [0.0, 0.0, -3.194], [0.0, 3.613, -3.194], [-5.11, 0.0, -3.194], [-5.11, 3.613, -3.194], [-2.555, 0.0, -3.194], [-2.555, 3.613, -3.194], [0.0, 6.323, -1.916], [0.0, 2.71, -1.916], [-5.11, 6.323, -1.916], [-5.11, 2.71, -1.916], [-2.555, 6.323, -1.916], [-2.555, 2.71, -1.916], [-6.387, 1.807, -1.916], [-6.387, 5.42, -1.916], [-3.832, 1.807, -1.916], [-3.832, 5.42, -1.916], [-1.278, 1.807, -1.916], [-1.278, 5.42, -1.916], [-6.387, 0.903, -0.639], [-6.387, 4.517, -0.639], [-3.832, 0.903, -0.639], [-3.832, 4.517, -0.639], [-1.278, 0.903, -0.639], [-1.278, 4.517, -0.639], [-5.11, 3.613, -0.639], [-5.11, 7.227, -0.639], [-2.555, 3.613, -0.639], [-2.555, 7.227, -0.639], [0.0, 3.613, -0.639], [0.0, 7.227, -0.639], [-5.11, 2.71, 0.639], [-5.11, 6.323, 0.639], [-2.555, 2.71, 0.639], [-2.555, 6.323, 0.639], [-7.665, 2.71, 0.639], [-7.665, 6.323, 0.639], [-3.832, 5.42, 0.639], [-3.832, 1.807, 0.639], [-1.278, 5.42, 0.639], [-1.278, 1.807, 0.639], [-6.387, 5.42, 0.639], [-6.387, 1.807, 0.639], [-3.832, 4.517, 1.916], [-3.832, 0.903, 1.916], [-1.278, 4.517, 1.916], [-1.278, 0.903, 1.916], [-6.387, 4.517, 1.916], [-6.387, 0.903, 1.916], [-2.555, 0.0, 1.916], [-2.555, 3.613, 1.916], [0.0, 0.0, 1.916], [0.0, 3.613, 1.916], [-5.11, 0.0, 1.916], [-5.11, 3.613, 1.916], [-2.555, 6.323, 3.194], [-2.555, 2.71, 3.194], [0.0, 6.323, 3.194], [0.0, 2.71, 3.194], [-5.11, 6.323, 3.194], [-5.11, 2.71, 3.194], [-1.278, 1.807, 3.194], [-1.278, 5.42, 3.194], [-6.387, 1.807, 3.194], [-6.387, 5.42, 3.194], [-3.832, 1.807, 3.194], [-3.832, 5.42, 3.194], [-2.554, 0.0, 4.456], [-1.273, 4.515, 4.469], [-5.103, 0.002, 4.455], [-1.276, 0.902, 4.468], [-3.83, 0.907, 4.471], [-7.66, 3.612, 4.46], [-2.552, 3.614, 4.46], [-5.107, 3.612, 4.463], [-3.832, 4.516, 4.469], [-7.662, -0.001, 4.462], [-6.384, 0.901, 4.47], [-6.385, 4.514, 4.471], [-5.112, 6.315, 5.742], [-1.276, 1.805, 5.728], [-2.553, 6.314, 5.743], [-0.001, 2.706, 5.75], [-3.831, 1.808, 5.734], [-1.272, 5.407, 5.739], [-5.11, 2.706, 5.755], [-3.832, 5.408, 5.735], [-0.0, 6.317, 5.754], [-2.553, 2.706, 5.752], [-6.387, 1.807, 5.732], [-6.39, 5.409, 5.74], [-5.118, -0.001, 6.982], [-2.562, 0.002, 6.98], [-7.668, 0.004, 6.999], [-0.005, 3.607, 7.005], [-2.556, 3.608, 7.01], [-1.284, 0.899, 7.023], [-3.834, 4.499, 7.021], [-5.108, 3.605, 7.021], [-1.277, 4.505, 7.033], [-3.84, 0.902, 7.032], [-6.394, 0.903, 7.03], [-6.393, 4.497, 7.038], [-1.288, 1.816, 8.276], [-2.561, 6.282, 8.285], [-5.118, 6.277, 8.29], [-3.837, 5.393, 8.292], [-1.282, 5.408, 8.303], [-3.835, 1.831, 8.307], [-6.379, 1.822, 8.303], [-7.66, 6.307, 8.318], [-6.402, 5.402, 8.312], [-2.558, 2.683, 8.322], [-0.016, 2.671, 8.334], [-5.111, 2.691, 8.343], [-5.088, 0.118, 9.311], [-2.555, 0.097, 9.315], [-7.633, 0.119, 9.427], [-0.036, 3.74, 9.454], [-2.555, 3.665, 9.534], [-3.834, 4.516, 9.542], [-1.298, 4.529, 9.571], [-5.122, 3.718, 9.569], [-1.286, 0.797, 9.587], [-6.437, 4.49, 9.594], [-3.806, 0.784, 9.601], [-6.34, 0.853, 9.61], [-0.459, 5.521, 11.578], [-6.472, 2.818, 11.602], [-2.08, 1.535, 11.609], [-3.624, 4.239, 11.68], [-5.145, 0.004, 11.783], [-2.777, 6.462, 13.222], [-7.409, 0.645, 13.262], [-1.222, 3.564, 13.278], [-5.855, 4.994, 13.307], [-4.336, 2.104, 13.336], [-0.493, 5.718, 14.894], [-2.005, 1.369, 14.898], [-6.628, 2.824, 14.936], [-3.539, 4.283, 14.94], [-5.091, 7.167, 14.95], [-2.779, 6.438, 16.534], [-1.248, 3.544, 16.544], [-7.388, 0.653, 16.55], [-5.853, 4.992, 16.558], [-4.313, 2.101, 16.558], [-3.547, 4.268, 18.168], [-2.014, 1.377, 18.159], [-0.479, 5.711, 18.163], [-6.614, 2.824, 18.182], [-5.08, 7.159, 18.182], [-2.784, 6.436, 19.783], [-1.244, 3.544, 19.785], [-7.376, 0.654, 19.806], [-5.846, 4.987, 19.801], [-4.32, 2.096, 19.799]]}, "structure_relaxed_in_r2scan": {"lattice_angstrom": [[0.0, 7.227, 0.0], [-7.665, 0.0, 0.0], [1.795, -0.347, 36.202]], "species": ["Zr", "Zr", "Zr", "Zr", "Zr", "Os", "Os", "Os", "Os", "Os", "Zr", "Zr", "Zr", "Zr", "Zr", "N", "N", "N", "N", "B", "N", "N", "B", "B", "B", "B", "B", "N", "N", "N", "B", "N", "B", "B", "B", "N", "B", "B", "N", "N", "N", "N", "N", "N", "N", "B", "B", "B", "B", "B", "B", "B", "B", "N", "B", "B", "N", "N", "B", "B", "N", "N", "N", "N", "B", "B", "N", "B", "N", "N", "N", "B", "N", "B", "B", "N", "N", "N", "N", "N", "N", "B", "B", "B", "B", "B", "B", "N", "N", "N", "N", "N", "N", "B", "B", "B", "B", "B", "B", "N", "N", "N", "N", "N", "N", "B", "B", "B", "B", "B", "B", "N", "N", "N", "N", "N", "N", "B", "B", "B", "B", "B", "B", "N", "N", "N", "N", "N", "N", "B", "B", "B", "B", "B", "B", "N", "N", "N", "N", "N", "N", "B", "B", "B", "B", "B", "B", "B", "N", "B", "N", "N", "B", "B", "B", "N", "B", "N", "N", "N", "B", "N", "N", "B", "B", "N", "B", "N", "N", "B", "B", "B", "B", "B", "B", "B", "N", "N", "B", "N", "N", "N", "N", "B", "N", "N", "B", "B", "B", "B", "N", "B", "N", "N", "N", "B", "B", "B", "B", "B", "N", "N", "B", "N", "N", "N", "N", "Zr", "Zr", "Zr", "Zr", "Zr", "Os", "Os", "Os", "Os", "Os", "Zr", "Zr", "Zr", "Zr", "Zr", "Os", "Os", "Os", "Os", "Os", "Zr", "Zr", "Zr", "Zr", "Zr", "Os", "Os", "Os", "Os", "Os"], "cartesian_positions_angstrom": [[-3.828, 1.735, -14.858], [-2.273, 6.09, -14.87], [-5.36, 4.617, -14.846], [-0.744, 3.179, -14.833], [-6.888, 0.297, -14.835], [-3.075, 3.926, -13.244], [-4.61, 6.808, -13.244], [-7.588, 5.338, -13.232], [-6.167, 2.46, -13.221], [-1.482, 1.034, -13.198], [-3.914, 1.789, -11.694], [-2.335, 6.079, -11.651], [-0.834, 3.354, -11.547], [-5.164, 4.595, -11.524], [-6.833, 0.094, -11.527], [-5.063, 2.728, -9.626], [-2.515, 2.627, -9.585], [-5.169, 6.26, -9.601], [-0.011, 2.651, -9.578], [-3.839, 5.521, -9.558], [-0.013, 6.334, -9.561], [-2.568, 6.345, -9.532], [-1.28, 5.446, -9.574], [-6.431, 5.561, -9.409], [-6.339, 1.869, -9.603], [-1.268, 1.923, -9.327], [-3.812, 1.954, -9.336], [-3.826, 4.519, -8.325], [-6.402, 4.494, -8.316], [-1.276, 4.509, -8.31], [-5.127, 7.23, -8.329], [-6.372, 0.908, -8.321], [-2.549, 3.646, -8.327], [-5.094, 3.635, -8.34], [-2.559, 7.224, -8.312], [-3.843, 0.892, -8.288], [0.008, 0.012, -8.317], [-0.008, 3.613, -8.311], [-1.275, 0.883, -8.284], [-5.114, 6.317, -7.034], [-2.557, 2.714, -7.023], [-5.109, 2.721, -7.031], [-2.553, 6.326, -7.015], [-7.664, 6.326, -7.023], [0.001, 2.712, -7.016], [-3.827, 5.425, -7.033], [-1.278, 5.42, -7.025], [-6.381, 1.812, -7.035], [-6.394, 5.423, -7.01], [-3.84, 1.815, -6.995], [-1.276, 1.818, -6.993], [-5.113, -0.001, -5.751], [-2.555, -0.002, -5.744], [-3.832, 4.521, -5.751], [-7.665, 3.617, -5.743], [-2.559, 3.615, -5.745], [-6.388, 0.904, -5.753], [-6.385, 4.514, -5.746], [0.002, -0.003, -5.747], [-5.106, 3.616, -5.75], [-1.281, 4.515, -5.744], [-3.835, 0.902, -5.741], [-1.276, 0.904, -5.743], [-7.664, 2.71, -4.47], [-3.834, 5.42, -4.471], [-6.388, 5.42, -4.469], [-5.11, 2.71, -4.47], [-3.834, 1.807, -4.466], [0.001, 6.323, -4.468], [-2.555, 2.708, -4.467], [-5.112, 6.323, -4.472], [-6.387, 1.806, -4.473], [-2.556, 6.322, -4.468], [-1.277, 5.42, -4.47], [-1.277, 1.807, -4.466], [-1.278, 4.517, -3.194], [-1.278, 0.903, -3.194], [-6.387, 4.517, -3.194], [-6.387, 0.903, -3.194], [-3.832, 4.517, -3.194], [-3.832, 0.903, -3.194], [0.0, 0.0, -3.194], [0.0, 3.613, -3.194], [-5.11, 0.0, -3.194], [-5.11, 3.613, -3.194], [-2.555, 0.0, -3.194], [-2.555, 3.613, -3.194], [0.0, 6.323, -1.916], [0.0, 2.71, -1.916], [-5.11, 6.323, -1.916], [-5.11, 2.71, -1.916], [-2.555, 6.323, -1.916], [-2.555, 2.71, -1.916], [-6.387, 1.807, -1.916], [-6.387, 5.42, -1.916], [-3.832, 1.807, -1.916], [-3.832, 5.42, -1.916], [-1.278, 1.807, -1.916], [-1.278, 5.42, -1.916], [-6.387, 0.903, -0.639], [-6.387, 4.517, -0.639], [-3.832, 0.903, -0.639], [-3.832, 4.517, -0.639], [-1.278, 0.903, -0.639], [-1.278, 4.517, -0.639], [-5.11, 3.613, -0.639], [-5.11, 7.227, -0.639], [-2.555, 3.613, -0.639], [-2.555, 7.227, -0.639], [0.0, 3.613, -0.639], [0.0, 7.227, -0.639], [-5.11, 2.71, 0.639], [-5.11, 6.323, 0.639], [-2.555, 2.71, 0.639], [-2.555, 6.323, 0.639], [-7.665, 2.71, 0.639], [-7.665, 6.323, 0.639], [-3.832, 5.42, 0.639], [-3.832, 1.807, 0.639], [-1.278, 5.42, 0.639], [-1.278, 1.807, 0.639], [-6.387, 5.42, 0.639], [-6.387, 1.807, 0.639], [-3.832, 4.517, 1.916], [-3.832, 0.903, 1.916], [-1.278, 4.517, 1.916], [-1.278, 0.903, 1.916], [-6.387, 4.517, 1.916], [-6.387, 0.903, 1.916], [-2.555, 0.0, 1.916], [-2.555, 3.613, 1.916], [0.0, 0.0, 1.916], [0.0, 3.613, 1.916], [-5.11, 0.0, 1.916], [-5.11, 3.613, 1.916], [-2.555, 6.323, 3.194], [-2.555, 2.71, 3.194], [0.0, 6.323, 3.194], [0.0, 2.71, 3.194], [-5.11, 6.323, 3.194], [-5.11, 2.71, 3.194], [-1.278, 1.807, 3.194], [-1.278, 5.42, 3.194], [-6.387, 1.807, 3.194], [-6.387, 5.42, 3.194], [-3.832, 1.807, 3.194], [-3.832, 5.42, 3.194], [-2.555, 0.003, 4.464], [-1.279, 4.519, 4.47], [-5.114, 0.002, 4.465], [-1.275, 0.903, 4.469], [-3.835, 0.903, 4.468], [-7.666, 3.616, 4.466], [-2.555, 3.613, 4.47], [-5.108, 3.614, 4.47], [-3.831, 4.518, 4.469], [-7.663, -0.001, 4.473], [-6.388, 0.907, 4.473], [-6.387, 4.515, 4.471], [-5.11, 6.325, 5.742], [-1.276, 1.806, 5.746], [-2.557, 6.324, 5.739], [-0.002, 2.713, 5.744], [-3.832, 1.813, 5.743], [-1.276, 5.421, 5.747], [-5.111, 2.71, 5.748], [-3.834, 5.416, 5.747], [0.003, 6.323, 5.754], [-2.552, 2.71, 5.747], [-6.39, 1.811, 5.753], [-6.388, 5.419, 5.749], [-5.114, 0.01, 6.995], [-2.556, 0.008, 6.992], [-7.661, 0.007, 7.034], [-0.002, 3.616, 7.011], [-2.555, 3.616, 7.027], [-1.281, 0.904, 7.022], [-3.833, 4.519, 7.019], [-5.106, 3.616, 7.029], [-1.273, 4.518, 7.019], [-3.833, 0.91, 7.02], [-6.385, 0.912, 7.031], [-6.389, 4.514, 7.034], [-1.287, 1.807, 8.316], [-2.549, 6.305, 8.286], [-5.122, 6.311, 8.29], [-3.833, 5.42, 8.314], [-1.268, 5.43, 8.315], [-3.829, 1.84, 8.325], [-6.371, 1.831, 8.338], [-7.652, 6.33, 8.317], [-6.409, 5.424, 8.33], [-2.557, 2.702, 8.312], [-0.015, 2.688, 8.318], [-5.103, 2.716, 8.324], [-5.09, 0.16, 9.316], [-2.545, 0.114, 9.333], [-7.614, 0.055, 9.608], [-0.044, 3.756, 9.41], [-2.558, 3.641, 9.576], [-3.846, 4.54, 9.531], [-1.291, 4.53, 9.562], [-5.116, 3.716, 9.561], [-1.288, 0.843, 9.582], [-6.446, 4.454, 9.601], [-3.795, 0.819, 9.588], [-6.337, 0.92, 9.624], [-0.441, 5.534, 11.526], [-6.445, 2.807, 11.527], [-2.108, 1.558, 11.55], [-3.611, 4.283, 11.652], [-5.188, 0.004, 11.698], [-2.759, 6.471, 13.199], [-7.432, 0.664, 13.223], [-1.191, 3.541, 13.234], [-5.878, 5.02, 13.243], [-4.346, 2.13, 13.246], [-0.494, 5.731, 14.832], [-2.016, 1.386, 14.839], [-6.63, 2.824, 14.852], [-3.543, 4.297, 14.87], [-5.098, 7.168, 14.863], [-2.796, 6.453, 16.474], [-1.26, 3.562, 16.482], [-7.396, 0.668, 16.484], [-5.857, 5.007, 16.482], [-4.329, 2.122, 16.478], [-3.561, 4.287, 18.105], [-2.027, 1.399, 18.1], [-0.495, 5.731, 18.094], [-6.626, 2.841, 18.107], [-5.092, 7.178, 18.104], [-2.788, 6.451, 19.719], [-1.258, 3.566, 19.726], [-7.395, 0.673, 19.729], [-5.86, 5.006, 19.722], [-4.33, 2.114, 19.723]]}}], "notes_on_the_results": {"notes": ["the search could add or remove atoms at the chemical potentials given, as if from a reservoir, and the interface energy includes what that gained; had the two crystals been their only source, with pure elements left over, the same cells would give 3.75 J/m², or less if those elements reacted in turn"]}, "run_times": ["structure search with the learned potential PET-MAD, 2 runs (119 to 237 atoms): 570 to 1,208 s each on 16 vCPUs (AMD EPYC).", "r²SCAN relaxation in our DFT code (237 atoms): 649 s on 16 vCPUs (Intel Xeon).", "r²SCAN single point in our DFT code (237 atoms): 2,201 s on 16 vCPUs (Intel Xeon)."]}